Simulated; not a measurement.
{"fragment": "CH3N(CH)CH", "formula": "C3H5N", "face": "Pt(111)", "about": "Part of a network of reactions for the thermal atomic layer deposition of Pt on itself. The slab was cut from the crystal at rev-vdW-DF2's lattice (a = 3.954 Å), and is 6.8 Å thick, with its lowest 50% of atoms held. In rev-vdW-DF2's tests of this slab with Cl, CO and an adatom, a finer k-mesh than the energies' moved an energy of adsorption by up to 0.02 eV (1.5%), a wider cell (where the site was the same) by 0.03 eV (1.7%), and more held layers by 0.04 eV (2.7%), where the percentages are of those energies' mean size.", "method": "Plane-wave PAW DFT. rev-vdW-DF2 made the structures and vibrations, from starts that learned potentials proposed, and r²SCAN+rVV10, optB88-vdW and RPBE are single points on those structures. optB88-vdW is close kin to rev-vdW-DF2, so their agreement shows little, and RPBE has no dispersion, so it binds large fragments too weakly. A star marks what is adsorbed. Each fragment is alone in its cell on a clean face, where a film that grows is crowded and rough. Energies are electronic, with no zero-point energy unless they say so. The slab is Pt76, with its lowest 38 atoms held, in a cell of 1.29 nm² by 25 Å, with a dipole correction. Its k-mesh is 2×2 shifted for structures and 3×3 shifted for energies, which are extrapolated from a Gaussian smearing of 0.2 eV. Each energy had a search for lower electronic states. rev-vdW-DF2's also tested for a magnet, and the other methods have spin only where it found one. Free molecules and solids were relaxed in rev-vdW-DF2 too, in cells and meshes of their own, and each method has one cutoff for them and the slab. Atoms count as bonded within 1.22 times the sum of their covalent radii plus 0.1 Å, and hollows of different stacking aren't told apart. Wavenumbers are with the slab held still, so by the reduced mass the stretch of a bond to one of its atoms is too low, by up to about half where that atom is much the lighter.", "search": "The learned potential PET-MAD relaxed 112 starts, which were made by docking it at random sites. It then tried 64 changes to the lowest. Another learned potential relaxed 144 more starts. DFT relaxed 4 of the proposed structures.", "known_errors": ["Against 9 binding energies of H, O and small molecules on Ru, Rh and Ir, derived from measurements, the mean absolute error was 0.33 eV (29% of the mean size) in rev-vdW-DF2, 0.49 (43%) in r²SCAN+rVV10, 0.33 (29%) in optB88-vdW and 0.29 (25%) in RPBE. In rev-vdW-DF2, all of them were too strong. RPBE's error is mostly that of NH₃ and two alkanes, which it binds too weakly or not at all. In rev-vdW-DF2, 7 differences between them of over 0.2 eV (0.61 on average) were 25% off, and 100% had the right sign. So rev-vdW-DF2 missed our pass mark (0.2 eV and 25%, with differences under 50% off and 85% right in sign). Trends between faces are barely tested. No measured case had a halogen, a precursor or a large ligand, or was on Mo or a compound.", "A random 75 early fragments were searched again, about three times as hard and from another seed. In rev-vdW-DF2 that found a state over 0.1 eV lower (3% of a mean formation energy) in 6 of them, by at most 0.8 eV. The larger ones among them had had about 50 to 65 starts on PET-MAD, where later ones have 112."], "formation_energy_eV": {"reaction": "3 CH4(g) + NH3(g) → CH3N(CH)CH* + 5 H2(g)", "rev-vdW-DF2": 2.67, "r²SCAN+rVV10": 2.89, "optB88-vdW": 2.7, "RPBE": 4.11, "range": "1.44 eV, 47% of their mean size (0.22 eV without RPBE)", "signs": "agree"}, "in_rev-vdW-DF2": {"bonded": "C to 1 Pt; C to 2 Pt", "bonds_to_the_slab_Å": {"C1–Pt(s)": [1.92], "C4–Pt(s)": [2.06, 2.06]}, "own_bonds_Å": {"C1–H2": 1.1, "C1–N3": 1.32, "N3–C4": 1.44, "C4–H5": 1.1, "N3–C6": 1.47, "C6–H7": 1.1, "C6–H8": 1.09, "C6–H9": 1.1}, "bader_charge_e": 0.17, "bader_charges_e": {"C1": 0.51, "H2": 0.08, "N3": -1.12, "C4": 0.19, "H5": 0.06, "C6": 0.32, "H7": 0.05, "H8": 0.04, "H9": 0.05}, "work_function_eV": {"clean": 5.95, "with_it": 4.64}, "d_band_centre_of_the_bonded_atoms_when_clean_eV": -2.18, "largest_move_of_a_slab_atom_Å": 0.17, "wavenumbers_cm-1": "61 147 150 199 306 321 371 508 661 744 815 831 871 1026 1098 1111 1231 1295 1385 1428 1441 1492 2956 3002 3025 3040 3061", "poses_and_their_eV_above_it_on_the_structures_mesh": [["C to 1 Pt; C to 2 Pt", 0.0], ["C to 2 Pt (×2)", 0.17], ["C to 1 Pt (×2)", 0.57]], "structure_Å": "C1 0.00 0.00 2.01; H2 0.33 0.76 2.73; N3 -0.48 -1.11 2.54; C4 -0.93 -2.17 1.67; H5 -1.29 -3.00 2.28; C6 -0.58 -1.34 3.98; H7 0.02 -2.22 4.26; H8 -0.20 -0.46 4.51; H9 -1.63 -1.51 4.25; Pt(s) 0.09 0.21 0.11; Pt(s) -2.19 -1.58 0.15; Pt(s) 0.35 -2.68 0.15"}, "run_times": ["a search for a fragment's poses with the learned potential PET-MAD (85 atoms): 714 s on 16 vCPUs (Intel Xeon).", "relaxations with a learned potential, and not DFT (85 atoms): 22 s on one shared H100.", "rev-vdW-DF2 relaxation of a slab, 5 runs (76 to 85 atoms): 85 to 457 s each on 16 vCPUs (AMD EPYC, Intel Xeon).", "rev-vdW-DF2 single point on a slab, with a search for lower electronic states, 3 runs (76 to 85 atoms): 26 to 592 s each on 16 vCPUs (AMD EPYC).", "r²SCAN+rVV10 single point on a slab, with a search for lower electronic states, 2 runs (76 to 85 atoms): 201 to 512 s each on 16 vCPUs (AMD EPYC, Intel Xeon).", "optB88-vdW single point on a slab, with a search for lower electronic states, 2 runs (76 to 85 atoms): 106 to 185 s each on 16 vCPUs (AMD EPYC, Intel Xeon).", "RPBE single point on a slab, with a search for lower electronic states, 2 runs (76 to 85 atoms): 88 to 289 s each on 16 vCPUs (Intel Xeon).", "rev-vdW-DF2 force constants of an adsorbate by finite differences in the DFT code, 2 runs (85 atoms): 770 to 958 s each on 16 vCPUs (AMD EPYC, Intel Xeon)."]}